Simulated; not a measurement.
{"formula": "Zr6In5Ga", "space_group": "Immm", "property": "relaxed structure and formation energy", "method": {"name": "r²SCAN", "program": "dft", "known_error": "On alloys and other crystals with few anions or none in our tests, it missed measured formation enthalpies by 0.05 eV per atom and volumes by 1.5% on average. Its competing phases and elements may have used any of our builds. Put on one zero, their energies agreed within 0.13 meV per atom in nine of ten, but about one magnetic run in fifty ended in another state."}, "notes": ["A learned potential took the relaxation's first steps, and DFT finished it. No distortion of lower symmetry was looked for, except any that an order of spins or orbitals brings, so the crystal may be unstable against one.", "The hull is built from a list of measured and predicted phases of these elements, in the same method. Most of those were relaxed by a learned potential and then loosely by DFT, which in a few left the potential's cell as it was.", "In our tests the cohesive energies of 22 transition metals missed by 0.4 eV per atom on average, and a compound carries its elements' errors in proportion.", "The states at the Fermi level are averaged over about 0.1 eV.", "A label such as Zr1 counts that element's sites, in the structure's order.", "The formation energy is relative to ω-Zr (lower in r²SCAN than its usual form), tetragonal In and α-Ga.", "Our list of phases has no other structure of this formula, so none was compared."], "values": {"formation_energy_eV_per_atom": -0.449, "energy_above_hull_meV_per_atom": 33, "cohesive_energy_eV_per_atom": 4.53, "band_gap_eV": 0.0, "states_at_fermi_level_per_eV_per_atom": 0.55, "unenhanced_sommerfeld_coefficient_mJ_per_K2_per_mol_of_atoms": 1.29, "density_g_per_cm3": 7.7, "volume_Å3_per_atom": 21.4, "magnetic_order": "none", "dimensions_of_bonding": 3, "is_polar": false, "nearest_neighbours_Å": {"Zr–Ga": 2.99, "Zr–In": 3.05, "In–In": 3.07}, "neighbours": {"Zr1": "2 Ga at 2.99 Å, 6 In (2 at 3.05, 2 at 3.18 and 2 at 3.23 Å) and 4 Zr at 3.11 Å [cuboctahedron]", "Zr2": "1 Ga at 3.03 Å, 7 In at 3.06 to 3.17 Å and 4 Zr (2 at 3.11 and 2 at 3.17 Å) [cuboctahedron]", "In1": "4 In at 3.07 Å and 8 Zr (4 at 3.15 and 4 at 3.23 Å) [cuboctahedron]", "In2": "4 In (2 at 3.07 and 2 at 3.13 Å) and 8 Zr (2 at 3.13, 4 at 3.17 and 2 at 3.18 Å) [cuboctahedron]", "In3": "8 Zr (2 at 3.05, 4 at 3.06 and 2 at 3.13 Å), 2 In at 3.13 Å and 2 Ga at 3.19 Å [cuboctahedron]", "Ga": "8 Zr (4 at 2.99 and 4 at 3.03 Å) and 4 In at 3.19 Å [cuboctahedron]"}, "lowest_mixture_of_other_formulas": [{"formula": "ZrIn", "space_group": "P4/mmm", "share_of_atoms": 0.833, "formation_energy_eV_per_atom": -0.434, "structure_is_from": "the Materials Project"}, {"formula": "ZrGa", "space_group": "I4_1/amd", "share_of_atoms": 0.167, "formation_energy_eV_per_atom": -0.724, "structure_is_from": "the Materials Project"}], "energy_above_that_mixture_meV_per_atom": 33}, "structure": {"cell": {"a": 4.424, "b": 8.745, "c": 13.274}, "sites": [["Zr", "4g", 0, 0.2697, 0], ["Zr", "8l", 0, 0.2407, 0.3354], ["In", "2b", 0, 0.5, 0.5], ["In", "4i", 0, 0, 0.1605], ["In", "4j", 0.5, 0, 0.3272], ["Ga", "2c", 0.5, 0.5, 0]], "relaxed_in": "r²SCAN", "before_relaxation": {"source": "a calculated one from the Alexandria database", "space_group": "Immm", "cell": {"a": 4.451, "b": 8.766, "c": 13.334}, "sites": [["Zr", "4g", 0, 0.2693, 0], ["Zr", "8l", 0, 0.2407, 0.3354], ["In", "2b", 0, 0.5, 0.5], ["In", "4i", 0, 0, 0.1604], ["In", "4j", 0.5, 0, 0.3275], ["Ga", "2c", 0.5, 0.5, 0]]}}, "notes_on_the_results": {"notes": ["No lower state came from starting with parallel or opposed spins."]}, "run_times": {"relaxation_and_ground_state": ["The learned potential PET-MAD, first guess at the structure, which DFT may not use (12 atoms): 11 s on 4 vCPUs (AMD EPYC).", "r²SCAN single point, 9 runs (12 atoms): from 11 s (144 k-points, light settings) to 33 s (135 k-points, spin-polarised, light settings) on 4 vCPUs (AMD EPYC), summing to 3.1 min.", "r²SCAN single point, 3 runs: from 10 s (12 atoms, 400 k-points) to 20 s (24 atoms, 72 k-points, spin-polarised, light settings) on 16 vCPUs (AMD EPYC), summing to 46 s.", "r²SCAN relaxation (12 atoms, 144 k-points, 4 steps): 12 s on 16 vCPUs (AMD EPYC).", "r²SCAN single point with band energies (12 atoms, 189 k-points, bands at 161 k-points): 24 s on 16 vCPUs (AMD EPYC).", "Together these used 35 vCPU-minutes."]}}